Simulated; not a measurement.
{"material": "amorphous SiO₂/largely crystalline HfO₂ with an oxide layer of 50% V and 50% W", "family": "dipole layers between amorphous silica and largely crystalline hafnia", "design": {"dopant": "V", "codopant": "W", "share": 50}, "added_cations_1e14_per_cm2": {"V": 3.63, "W": 3.63}, "method": "Learned potentials made this structure. NEP89 quenched the two films, and PET-MAD relaxed them, and then, with every mass set to 25 u, melted the middle of the stack at 5000 K, held it at 3200 K for 4.5 ps, cooled it to 1400 K in 9 ps and then to 100 K, and relaxed it. r²SCAN at 500 eV (PAW, Γ point, dipole correction) then relaxed it for up to 12 steps, towards 0.12 eV/Å. Atoms tagged 0 stayed where the potentials put them, and those tagged 2 moved as one body. The undoped stacks' and crystalline oxides' values were calculated beforehand in the DFT code, with the same PAW files. A threshold shift is the vacuum step of a blank, which is the same stack with a layer of HfO₂, less this stack's. Each film's order is measured by the strongest Bragg peak of its outermost 12 cations, which is 1 in a perfect crystal. With only that many atoms, even a glass has a sizeable peak by chance. They are mostly atoms that are held during the melt, so either film can be less ordered nearer the layer. A cell counts only if a chain of bonds to oxygen joins the silica to the hafnia. By our own rule, a bond is within 1.25 times the sum of two covalent radii, or 3.1 Å for Ag, Cd, Hg, Tl, Pb, Bi and Po. This test wasn't applied to the blank's cells, or to those of the check against measurements.", "check_against_measurements": "This method missed its check: for six elements, differences between mean shifts were 0.32 V off, where 0.25 was allowed and predicting no change gives 0.44. That supports a large change's direction, and not its size. The other quantities are unchecked. No measured shift was compared for V. No measured shift was compared for W.", "limits": "There is no silicon channel, gate metal or fixed charge, and the layer was put at the interface by hand. The potentials have no explicit long-range electrostatics. PET-MAD's energies favour large dipoles more than r²SCAN's do, so it probably exaggerates differences between layers. The slab's free faces can set its gap. The melt's height is fixed by an assumed volume for each oxide, which the added thickness mostly repeats.", "zero_of_the_shifts": "The blank only adds HfO₂ to HfO₂, which should shift nothing, yet its vacuum step lies 0.26 ± 0.05 V from that of the stack with no layer, for an unknown cause. So the zero of these shifts is unsure by about that much, and those from the blank were mostly more negative than the measured ones. This layer's mean shift is negative from the blank and positive from the stack with no layer, so the calculation doesn't show which way it moves a threshold.", "threshold_shift_of_all_cells_V": {"mean": -0.227, "standard_error": 0.069, "cells": 107, "mean_from_the_stack_with_no_layer": 0.031}, "left_out_of_the_mean_because": "the gap was under 0.2 eV", "r2SCAN": {"vacuum_step_hafnia_less_silica_eV": -2.942, "slab_gap_eV": 0.093, "highest_filled_state_shares": {"O": 0.95, "Si": 0.04, "Hf": 0.0, "W": 0.0, "V": 0.01}, "lowest_empty_state_shares": {"O": 0.28, "Si": 0.0, "Hf": 0.02, "W": 0.08, "V": 0.62}, "threshold_shift_V": 1.32, "largest_force_left_eV_per_angstrom": 0.088, "dopants": {"V": {"effective_coordination_number": 3.93, "oxygen_bond_angstrom": 1.726, "share_of_its_oxygens_on_Si": 0.38, "share_of_its_oxygens_on_Hf": 0.44}, "W": {"effective_coordination_number": 4.87, "oxygen_bond_angstrom": 1.854, "share_of_its_oxygens_on_Si": 0.06, "share_of_its_oxygens_on_Hf": 0.59}}, "strongest_Bragg_peak_of_the_outermost": {"Hf": 1.0, "Si": 0.53}, "fewest_bonds_to_cut_to_part_the_films": 4, "Si_O_Si_bridges": 44, "oxygens_on_one_Si": 9, "O_O_bonds": 0}, "structure_from_the_learned_potentials": {"cell_angstrom": [10.5, 10.5, 30.0], "elements": "O Si O Si O O O Si Si Si Si O O O O O O O Si O O O O O O O O Si Si O O O Si Si Si Si O O O O O Si O Si Si O O Si O O O Si Si Si O O Si O O O O O O O O O O Si Si O O Si O O O O Hf O Hf O Hf O O O O O O O Hf O O O O Hf O Hf Hf Hf Hf Hf O O O O O O O O Hf Hf O O O O O O O O Hf Hf O O Hf O Hf O O Hf O Hf O Hf O O Hf O Hf O Hf Hf O Hf O O W O W W O O O O O O O O V O O O O O O W O O V O V O V O O O", "tags": "111000110111011110001100110111010010110011110001111000000001000001000001122112111111121221121221221122221211112111222112122222222112112122121122111111111111111111111111111111", "positions_angstrom": [[8.895, 6.69, 11.971], [2.889, 2.115, 12.106], [7.814, 3.47, 11.503], [8.991, 2.382, 6.234], [5.299, 9.043, 7.133], [9.316, 6.219, 5.148], [1.581, 1.591, 12.907], [8.169, 1.9, 11.615], [4.609, 7.704, 7.716], [2.262, 4.909, 11.278], [5.358, 2.782, 16.119], [1.831, 9.862, 9.851], [9.418, 9.768, 7.495], [9.455, 1.585, 12.546], [4.388, 5.227, 9.212], [3.271, 6.175, 11.311], [7.194, 5.27, 9.62], [3.86, 3.095, 8.021], [1.38, 1.75, 6.593], [6.755, 5.609, 5.14], [2.862, 3.703, 12.206], [4.665, 7.594, 9.354], [10.026, 8.776, 5.147], [5.055, 3.831, 5.882], [5.425, 4.739, 11.291], [8.344, 1.285, 10.124], [8.08, 2.36, 7.588], [4.738, 6.25, 10.504], [10.244, 6.306, 11.133], [0.853, 7.533, 11.077], [10.437, 7.407, 7.346], [4.43, 1.432, 15.952], [5.292, 5.45, 5.814], [2.692, 6.386, 6.165], [2.561, 0.698, 9.271], [8.342, 5.941, 8.774], [5.888, 7.126, 11.501], [9.745, 5.808, 9.648], [0.071, 2.704, 6.506], [8.96, 0.892, 5.53], [2.059, 4.299, 9.757], [0.254, 0.715, 12.919], [0.729, 5.182, 11.791], [0.705, 9.082, 10.698], [9.948, 10.167, 5.997], [8.339, 5.241, 7.333], [8.464, 3.611, 5.315], [7.353, 1.663, 8.863], [0.39, 9.898, 12.05], [0.158, 0.159, 14.483], [4.178, 1.454, 12.912], [4.161, 2.634, 6.499], [5.199, 0.071, 7.648], [8.218, 5.172, 5.714], [0.951, 0.298, 5.995], [2.693, 2.35, 5.828], [10.4, 7.28, 5.715], [2.547, 5.174, 7.258], [3.906, 0.121, 8.626], [9.921, 9.03, 9.762], [8.208, 7.57, 8.615], [5.4, 6.366, 7.181], [3.919, 6.022, 5.131], [6.625, 0.3, 8.356], [1.715, 1.569, 8.156], [2.88, 1.601, 10.582], [4.995, 1.237, 6.522], [9.597, 8.398, 8.345], [3.162, 4.442, 8.586], [3.12, 7.67, 7.059], [1.366, 6.71, 5.313], [6.617, 4.052, 10.507], [6.293, 2.74, 17.388], [1.696, 9.723, 24.865], [1.697, 6.225, 24.869], [10.106, 3.658, 18.581], [3.663, 4.53, 20.767], [1.694, 2.722, 24.866], [6.551, 9.882, 19.494], [10.353, 6.252, 21.267], [3.86, 0.923, 20.833], [5.126, 6.28, 21.237], [5.006, 4.538, 19.289], [5.324, 7.405, 16.27], [0.019, 0.886, 19.548], [4.101, 4.475, 22.856], [2.602, 6.174, 20.987], [9.35, 4.48, 22.854], [2.847, 7.973, 24.441], [5.233, 9.729, 21.071], [4.993, 1.025, 19.161], [9.354, 7.972, 22.856], [1.456, 4.03, 16.146], [2.843, 0.973, 24.438], [6.622, 0.975, 23.052], [6.387, 6.18, 19.677], [0.261, 9.723, 23.336], [5.512, 6.224, 23.34], [3.562, 7.818, 20.8], [9.037, 7.843, 20.72], [9.347, 0.979, 22.853], [1.376, 4.475, 23.051], [9.387, 9.727, 24.804], [9.385, 2.727, 24.805], [7.788, 6.199, 21.163], [9.389, 6.224, 24.811], [7.278, 7.996, 19.375], [3.046, 6.189, 17.133], [3.995, 0.36, 17.498], [9.142, 4.667, 20.643], [6.626, 4.476, 23.05], [2.266, 4.404, 18.957], [2.101, 8.222, 19.167], [9.311, 6.321, 19.06], [4.097, 0.974, 22.855], [6.948, 6.224, 24.868], [4.138, 9.726, 24.813], [3.274, 9.062, 16.916], [6.437, 2.886, 19.432], [8.093, 0.975, 24.437], [2.689, 2.659, 20.879], [4.138, 6.222, 24.809], [8.097, 7.974, 24.44], [1.381, 7.974, 23.05], [2.843, 4.472, 24.439], [6.945, 2.726, 24.867], [6.628, 7.973, 23.051], [5.508, 2.726, 23.339], [6.947, 9.723, 24.866], [8.943, 1.174, 20.784], [2.476, 0.617, 19.212], [5.509, 9.723, 23.34], [0.03, 2.926, 21.088], [0.155, 9.394, 21.148], [0.258, 2.725, 23.336], [7.956, 2.91, 20.947], [8.095, 4.475, 24.439], [1.372, 0.974, 23.049], [1.296, 2.529, 19.471], [0.26, 6.226, 23.34], [5.226, 2.642, 21.172], [6.759, 8.792, 15.764], [4.103, 7.98, 22.858], [4.135, 2.724, 24.808], [1.164, 9.679, 19.613], [6.006, 10.339, 14.546], [10.236, 10.302, 16.212], [9.658, 7.218, 17.518], [4.667, 7.512, 19.009], [7.173, 7.922, 14.075], [7.534, 4.588, 19.192], [2.754, 2.424, 17.661], [10.43, 5.809, 16.81], [7.575, 1.102, 19.246], [7.658, 9.111, 11.732], [10.465, 8.468, 16.219], [2.821, 4.103, 17.258], [6.869, 1.258, 12.43], [8.12, 9.792, 20.918], [6.334, 2.762, 9.515], [2.601, 9.689, 21.075], [10.063, 8.64, 18.878], [0.959, 10.329, 17.538], [10.17, 3.661, 16.74], [6.104, 2.706, 14.645], [8.467, 10.129, 16.378], [7.36, 7.658, 12.275], [5.809, 9.8, 17.493], [5.725, 1.268, 13.697], [8.059, 7.432, 16.793], [3.998, 7.533, 17.322], [8.747, 4.048, 15.895], [4.289, 4.028, 16.28], [10.234, 1.863, 16.49]]}, "structure_after_r2SCAN": {"cell_angstrom": [10.5, 10.5, 30.0], "elements": "O Si O Si O O O Si Si Si Si O O O O O O O Si O O O O O O O O Si Si O O O Si Si Si Si O O O O O Si O Si Si O O Si O O O Si Si Si O O Si O O O O O O O O O O Si Si O O Si O O O O Hf O Hf O Hf O O O O O O O Hf O O O O Hf O Hf Hf Hf Hf Hf O O O O O O O O Hf Hf O O O O O O O O Hf Hf O O Hf O Hf O O Hf O Hf O Hf O O Hf O Hf O Hf Hf O Hf O O W O W W O O O O O O O O V O O O O O O W O O V O V O V O O O", "tags": "111000110111011110001100110111010010110011110001111000000001000001000001122112111111121221121221221122221211112111222112122222222112112122121122111111111111111111111111111111", "positions_angstrom": [[8.896, 6.702, 11.973], [2.824, 2.089, 12.052], [7.858, 3.515, 11.465], [8.991, 2.382, 6.234], [5.299, 9.043, 7.133], [9.316, 6.219, 5.148], [1.641, 1.518, 13.016], [8.247, 1.957, 11.544], [4.609, 7.704, 7.716], [2.249, 4.906, 11.274], [4.913, 2.757, 15.898], [1.837, 9.773, 9.745], [9.418, 9.768, 7.495], [9.57, 1.67, 12.429], [4.396, 5.201, 9.216], [3.279, 6.157, 11.33], [7.169, 5.293, 9.608], [3.86, 3.095, 8.021], [1.38, 1.75, 6.593], [6.755, 5.609, 5.14], [2.82, 3.672, 12.193], [4.646, 7.581, 9.355], [10.026, 8.776, 5.147], [5.055, 3.831, 5.882], [5.438, 4.736, 11.306], [8.387, 1.302, 10.079], [8.08, 2.36, 7.588], [4.731, 6.232, 10.482], [10.238, 6.293, 11.13], [0.863, 7.502, 11.054], [10.437, 7.407, 7.346], [4.002, 1.404, 15.741], [5.292, 5.45, 5.814], [2.692, 6.386, 6.165], [2.529, 0.652, 9.228], [8.342, 5.941, 8.774], [5.898, 7.116, 11.455], [9.733, 5.78, 9.661], [0.071, 2.704, 6.506], [8.96, 0.892, 5.53], [2.049, 4.317, 9.755], [0.278, 0.703, 12.85], [0.719, 5.176, 11.808], [0.727, 9.044, 10.642], [9.948, 10.167, 5.997], [8.339, 5.241, 7.333], [8.464, 3.611, 5.315], [7.354, 1.662, 8.846], [0.466, 9.907, 11.976], [-0.049, 0.083, 14.359], [4.204, 1.408, 12.658], [4.161, 2.634, 6.499], [5.199, 0.071, 7.648], [8.218, 5.172, 5.714], [0.951, 0.298, 5.995], [2.693, 2.35, 5.828], [10.4, 7.28, 5.715], [2.547, 5.174, 7.258], [3.906, 0.121, 8.626], [9.9, 9.01, 9.776], [8.208, 7.57, 8.615], [5.4, 6.366, 7.181], [3.919, 6.022, 5.131], [6.625, 0.3, 8.356], [1.715, 1.569, 8.156], [2.694, 1.566, 10.556], [4.995, 1.237, 6.522], [9.597, 8.398, 8.345], [3.162, 4.442, 8.586], [3.12, 7.67, 7.059], [1.366, 6.71, 5.313], [6.619, 4.065, 10.492], [5.823, 2.758, 17.183], [1.148, 9.713, 24.613], [1.149, 6.216, 24.617], [9.602, 3.603, 18.296], [3.136, 4.533, 20.498], [1.146, 2.713, 24.614], [6.043, 9.876, 19.256], [9.832, 6.242, 21.031], [3.356, 0.936, 20.58], [4.6, 6.283, 20.977], [4.514, 4.517, 19.063], [4.914, 7.356, 16.03], [-0.472, 0.869, 19.288], [3.553, 4.466, 22.604], [2.079, 6.174, 20.728], [8.802, 4.471, 22.603], [2.298, 7.964, 24.189], [4.689, 9.714, 20.812], [4.49, 1.019, 18.903], [8.806, 7.963, 22.604], [0.969, 3.994, 15.824], [2.295, 0.964, 24.186], [6.073, 0.966, 22.8], [5.889, 6.172, 19.42], [-0.288, 9.714, 23.084], [4.963, 6.215, 23.088], [3.053, 7.805, 20.538], [8.52, 7.834, 20.468], [8.799, 0.97, 22.601], [0.828, 4.466, 22.799], [8.839, 9.718, 24.552], [8.837, 2.718, 24.554], [7.262, 6.186, 20.912], [8.84, 6.215, 24.559], [6.78, 7.987, 19.132], [2.6, 6.144, 16.846], [3.505, 0.321, 17.239], [8.622, 4.654, 20.392], [6.077, 4.467, 22.798], [1.774, 4.396, 18.666], [1.615, 8.22, 18.914], [8.838, 6.302, 18.845], [3.549, 0.965, 22.604], [6.4, 6.215, 24.617], [3.59, 9.716, 24.561], [2.824, 9.015, 16.616], [5.939, 2.875, 19.199], [7.544, 0.966, 24.185], [2.167, 2.666, 20.614], [3.59, 6.213, 24.557], [7.549, 7.964, 24.188], [0.832, 7.965, 22.798], [2.295, 4.463, 24.188], [6.396, 2.717, 24.615], [6.08, 7.964, 22.8], [4.959, 2.716, 23.087], [6.398, 9.714, 24.614], [8.444, 1.156, 20.52], [1.991, 0.616, 18.991], [4.96, 9.714, 23.088], [-0.488, 2.914, 20.821], [-0.387, 9.418, 20.916], [-0.29, 2.716, 23.084], [7.443, 2.891, 20.71], [7.547, 4.466, 24.187], [0.824, 0.965, 22.797], [0.8, 2.52, 19.189], [-0.288, 6.216, 23.088], [4.7, 2.613, 20.929], [6.385, 8.762, 15.579], [3.555, 7.971, 22.606], [3.586, 2.715, 24.556], [0.683, 9.668, 19.4], [5.777, 10.371, 14.413], [9.843, 10.259, 16.022], [9.232, 7.163, 17.289], [4.16, 7.491, 18.742], [7.001, 7.925, 13.966], [7.04, 4.581, 18.944], [2.232, 2.401, 17.384], [9.909, 5.702, 16.594], [7.08, 1.088, 19.002], [7.656, 9.121, 11.676], [10.037, 8.405, 16.038], [2.318, 4.082, 16.948], [7.002, 1.285, 12.432], [7.584, 9.785, 20.684], [6.34, 2.75, 9.534], [2.058, 9.683, 20.861], [9.59, 8.614, 18.668], [0.56, 10.267, 17.343], [9.691, 3.611, 16.452], [5.783, 2.716, 14.502], [8.072, 10.085, 16.177], [7.347, 7.663, 12.202], [5.32, 9.769, 17.273], [5.684, 1.28, 13.505], [7.614, 7.386, 16.632], [3.553, 7.499, 17.028], [8.269, 3.95, 15.598], [3.801, 3.975, 16.012], [9.787, 1.793, 16.277]]}, "notes_on_the_results": {"note": "This is one small cell. Its step scatters from cell to cell by 0.6 to 1.2 V, depending on the layer, so only the mean of many is a prediction. A state's shares are as the DFT code divides it among the atoms, and another division would give other shares. In 26 of the 107 cells in the mean, cutting 3 bonds or fewer would part the two films. The other 81 have a mean shift of −0.27 ± 0.08 V."}, "run_times": ["melt and quench of 2 cells with the learned potential PET-MAD, 64 runs (174 atoms): 2,150 to 5,982 s each on 4 vCPUs (AMD EPYC, Intel Xeon).", "r²SCAN relaxation, 128 runs (174 atoms): 134 to 1,128 s each on 16 vCPUs (AMD EPYC, Intel Xeon).", "HSE06 single point (174 atoms): 727 s on 16 vCPUs (AMD EPYC)."]}